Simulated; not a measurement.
{"formula": "C10H12Ag2N2O6S8", "space_group": "P2_1/c", "property": "spin–orbit splittings at the band edges", "method": {"name": "r²SCAN with spin–orbit coupling", "program": "dft", "known_error": "In our tests on 11 semiconductors with no atom heavier than tellurium, r²SCAN's split-off energies were typically 5% under the measured ones (in Carrier and Wei, arXiv:cond-mat/0403409), while its gaps are usually too narrow, and its spin splittings have had only one test against measurement (Sakano et al., arXiv:1205.3005)."}, "notes": ["The bands, and so the gap, were made self-consistent with spin–orbit coupling, with no atom moved.", "The crystal has an inversion, which with time reversal keeps every level twofold, so no band's spins are split.", "Coordinates of k are in the reciprocal axes of the conventional cell.", "The remaining notes are on the crystal's structure and ground state.", "r²SCAN+rVV10 puts Cu's and Ag's filled d levels too high, so such a compound's gap is typically 0.6 to 1.1 eV too narrow, and can close."], "caution": "The crystal's structure or ground state is in some doubt; see the notes after the results.", "structure": {"cell": {"a": 14.139, "b": 8.97, "c": 7.853, "beta": 93.56}, "sites": [["Ag", "4e", 0.1243, 0.012, 0.4009], ["C", "4e", 0.1279, 0.5618, 0.4677], ["C", "4e", 0.2993, 0.5855, 0.6543], ["C", "4e", 0.3355, 0.2076, 0.5187], ["C", "4e", 0.3476, 0.5223, 0.7906], ["C", "4e", 0.465, 0.5207, 0.5499], ["O", "4e", 0.0229, 0.2372, 0.3206], ["O", "4e", 0.0405, 0.0757, 0.6493], ["O", "4e", 0.1512, 0.2429, 0.6838], ["N", "4e", 0.0716, 0.195, 0.7179], ["H", "4e", 0.0551, 0.6017, 0.4603], ["H", "4e", 0.1613, 0.5939, 0.3521], ["H", "4e", 0.1306, 0.0581, 0.9883], ["H", "4e", 0.3194, 0.2662, 0.1488], ["H", "4e", 0.2926, 0.2227, 0.9306], ["H", "4e", 0.4109, 0.222, 0.5039], ["S", "4e", 0.1838, 0.6536, 0.6534], ["S", "4e", 0.3032, 0.0133, 0.489], ["S", "4e", 0.3628, 0.6164, 0.4723], ["S", "4e", 0.4685, 0.0142, 0.2701]], "relaxed_in": "r²SCAN+rVV10", "starting_structure": "a measured one from the Crystallography Open Database"}, "values": {"r²SCAN_gap_without_the_coupling_eV": 1.74, "r²SCAN_gap_with_the_coupling_eV": 1.74, "valence_top_at": "zone-boundary point k = (0.5, 0, 0)", "conduction_bottom_at": "near k = (0.17, 0.33, 0)", "valence_spin_splitting_meV": 0, "valence_spin_splitting_coefficient_α_eV_Å": 0, "conduction_spin_splitting_meV": 0, "conduction_spin_splitting_coefficient_α_eV_Å": 0}, "ground_state": {"method": "r²SCAN+rVV10", "program": "dft", "energy_above_hull_meV_per_atom": 465, "magnetic_order": "none"}, "notes_on_the_results": {"notes": ["Without the coupling, neither edge is a threefold level that lies clear of the other bands, so no split-off energy is given.", "The remaining notes are on the crystal's structure and ground state.", "Its volume ends 5% smaller than in the measured structure from which it began."]}, "run_times": {"this_property": ["r²SCAN single point, 2 runs (80 atoms): 12 s (12 k-points) and 25 s (48 k-points) on 16 vCPUs (AMD EPYC).", "r²SCAN single point with band energies, 2 runs (80 atoms, 12 k-points): 26 s (bands at 28 k-points) and 58 s (bands at 81 k-points) on 16 vCPUs (AMD EPYC).", "r²SCAN+SOC single point with band energies (80 atoms, 12 k-points, with a search for the band edges over many further k-points): 48 s on 16 vCPUs (AMD EPYC).", "Together these used 45 vCPU-minutes."]}}